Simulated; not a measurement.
{"step": "CCHCHC(C)C* → CCHCHCC* + C*", "face": "Ir(211)", "about": "Part of a network of reactions for the thermal atomic layer deposition of Ir on itself. The slab was cut from the crystal at rev-vdW-DF2's lattice (a = 3.859 Å), and is 8.5 Å thick, with its lowest 50% of atoms held. It has (111) terraces three atoms wide, between (100) steps. In rev-vdW-DF2's tests of this slab with Cl, CO and an adatom, a finer k-mesh than the energies' moved an energy of adsorption by up to 0.008 eV (0.4%), a wider cell (where the site was the same) by 0.009 eV (0.5%), and more held layers by 0.02 eV (1.2%), where the percentages are of those energies' mean size.", "method": "Plane-wave PAW DFT in our DFT code. rev-vdW-DF2 made the structures and vibrations, from starts that learned potentials proposed, and r²SCAN+rVV10, optB88-vdW and RPBE are single points on those structures. optB88-vdW is close kin to rev-vdW-DF2, so their agreement shows little, and RPBE has no dispersion, so it binds large fragments too weakly. A star marks what is adsorbed. Each fragment is alone in its cell on a clean face, where a film that grows is crowded and rough. Energies are electronic, with no zero-point energy unless they say so. The slab is Ir72, with its lowest 36 atoms held, in a cell of 1.09 nm² by 25 Å, with a dipole correction. Its k-mesh is 2×2 shifted for structures and 3×3 shifted for energies, which are extrapolated from a Gaussian smearing of 0.2 eV. Each energy had a search for lower electronic states. rev-vdW-DF2's also tested for a magnet, and the other methods have spin only where it found one. Wavenumbers are with the slab held still, so by the reduced mass the stretch of a bond to one of its atoms is too low, by up to about half where that atom is much the lighter. Reactants and products are each at their lowest found, and apart, from runs that aren't among those timed here. Atoms count as bonded within 1.22 times the sum of their covalent radii plus 0.1 Å, and hollows of different stacking aren't told apart.", "search": "The learned potential PET-MAD began 18 scans and 40 guesses with the bonds half made, and refined the lowest, which it also tried at 24 other places. Another learned potential climbed from 32 copies of the lowest tops. DFT tried 2 of the lowest paths, and a lower one may exist. Moves between sites and conformers are taken to be faster than the step. One calculator jumped between all these structures, which is the likely cause of any warning on its trajectory's energy.", "known_errors": ["Against 15 barriers of small molecules on Ru, Rh, Ir and NiAl, derived from measurements (three are those of functionals that match molecular beams, one of them RPBE), the mean absolute error was 0.41 eV (46% of the mean size) in rev-vdW-DF2, 0.50 (55%) in r²SCAN+rVV10, 0.35 (39%) in optB88-vdW and 0.16 (18%) in RPBE. On average rev-vdW-DF2 put the 7 from the gas 0.56 eV (77%) too low, the 5 splittings on the surface 0.29 eV (31%) too low and the 3 recombinations 0.28 eV (22%) too high. In rev-vdW-DF2, 29 differences between them of over 0.2 eV (0.87 on average) were 58% off, and 86% had the right sign. So rev-vdW-DF2 missed our pass mark (0.2 eV and 25%, with differences under 50% off and 85% right in sign). RPBE met it. Trends between faces are barely tested. No measured case had a halogen, a precursor or a large ligand, or was on Mo or a silicide.", "A random 162 steps were searched again on PET-MAD alone, about three times as hard and from another seed. In rev-vdW-DF2 its top was over 0.1 eV lower (about 14% of a typical barrier) in 24, and that much higher in 11. Only 10 of the lower ones were converged saddles that lead to the products, and those were at most 0.5 eV lower.", "As a test of the program alone, VASP made r²SCAN+rVV10 single points on the same structures for 1099 steps of smaller fragments without spin. Its barriers differed from our DFT code's by a mean 0.004 eV (0.6% of their mean size), and by at most 0.03."], "outcome": "The top is a saddle that was converged on DFT's forces, with a negative curvature along its mode. DFT relaxations from its two sides gave the structures before and after it. Those could stop at 0.05 eV/Å, so either may be a shelf and no true minimum.", "top_above_the_reactants_eV": {"rev-vdW-DF2": 1.57, "r²SCAN+rVV10": 1.54, "optB88-vdW": 1.52, "RPBE": 1.5, "range": "0.07 eV, 5% of their mean size (0.05 eV without RPBE)"}, "reaction_energy_eV": {"rev-vdW-DF2": -0.13, "r²SCAN+rVV10": -0.33, "optB88-vdW": 0.01, "RPBE": -0.02, "range": "0.34 eV, 278% of their mean size (0.34 eV without RPBE)", "signs": "too near zero to tell"}, "rates": {"about": "By transition-state theory, at kT/h over the highest in free energy of the top and the two sides, with no tunnelling, diffusion or count of equivalent paths. Where two fragments meet, a constant is per site, and is to be multiplied by both coverages. The adsorbate's atoms vibrate harmonically on a rigid slab, with imaginary modes and those under 50 cm⁻¹ raised to that, which understates the entropy of what is loosely bound.", "°C": [200, 300, 400], "forward": {"rev-vdW-DF2_zero_point_change_to_the_top_eV": -0.06, "rev-vdW-DF2_prefactor_over_the_top_at_300_°C_per_s": "2.5e+13", "log10_rate_constant_per_s": {"rev-vdW-DF2": [-2.7, 0.2, 2.2], "r²SCAN+rVV10": [-2.4, 0.5, 2.4], "optB88-vdW": [-2.2, 0.6, 2.6], "RPBE": [-2.0, 0.8, 2.7], "range": [0.7, 0.6, 0.5], "range_without_RPBE": [0.5, 0.4, 0.4]}}, "backward": {"rev-vdW-DF2_zero_point_change_to_the_top_eV": -0.03, "rev-vdW-DF2_prefactor_over_the_top_at_300_°C_per_s": "5.3e+13", "log10_rate_constant_per_s": {"rev-vdW-DF2": [-4.2, -1.0, 1.3], "r²SCAN+rVV10": [-5.8, -2.3, 0.1], "optB88-vdW": [-2.0, 0.8, 2.8], "RPBE": [-2.2, 0.7, 2.7], "range": [3.8, 3.1, 2.7], "range_without_RPBE": [3.8, 3.1, 2.7]}}}, "in_rev-vdW-DF2": {"apart": {"CCHCHC(C)C*": "C to 3 Ir (×2); C to 2 Ir", "C*": "C to 3 Ir", "CCHCHCC*": "C to 3 Ir (×2); C to 2 Ir; C to 1 Ir (×2)"}, "along_the_path": {"before": {"eV_against_the_top_on_the_structures_mesh": -1.19, "parting_C6–C8_Å": 1.45, "bonded": "C to 2 Ir (×2); C to 3 Ir"}, "top": {"eV_against_the_top_on_the_structures_mesh": 0.0, "parting_C6–C8_Å": 2.27, "bonded": "C to 2 Ir (×2); C to 1 Ir; C to 3 Ir"}, "after": {"eV_against_the_top_on_the_structures_mesh": -0.38, "parting_C6–C8_Å": 3.78, "bonded": "C to 2 Ir (×2); C to 1 Ir; C to 3 Ir"}}, "at_the_top": {"bonds_to_the_slab_Å": {"C1–Ir(s)": [1.89, 2.03], "C6–Ir(s)": [2.16], "C7–Ir(s)": [1.85, 2.26], "C8–Ir(s)": [1.91, 1.99, 1.99]}, "own_bonds_Å": {"C1–C2": 1.41, "C2–H3": 1.09, "C2–C4": 1.38, "C4–H5": 1.09, "C4–C6": 1.41, "C6–C7": 1.32}, "bader_charge_e": -0.91, "bader_charges_e": {"C1": -0.32, "C2": 0.03, "H3": 0.07, "C4": 0.07, "H5": 0.08, "C6": -0.19, "C7": -0.23, "C8": -0.41}, "work_function_eV": {"clean": 5.53, "with_it": 4.99}, "d_band_centre_of_the_bonded_atoms_when_clean_eV": -2.07, "largest_move_of_a_slab_atom_Å": 0.29, "wavenumbers_cm-1": "247i 84 217 275 292 326 394 441 460 481 519 597 612 744 803 879 996 1084 1184 1353 1418 1665 3084 3102", "structure_Å": "C1 0.00 0.00 1.33; C2 0.45 0.84 2.37; H3 1.37 0.63 2.92; C4 -0.37 1.92 2.62; H5 -0.19 2.67 3.39; C6 -1.46 2.00 1.74; C7 -2.75 2.05 1.43; C8 -1.05 3.42 0.02; Ir(s) -1.66 0.44 0.25; Ir(s) 0.37 -1.34 0.05; Ir(s) -4.02 2.15 0.09; Ir(s) -2.51 3.90 -1.25; Ir(s) -0.31 2.15 -1.31; Ir(s) 0.07 4.85 -0.58"}}, "run_times": ["a search for a fragment's poses with the learned potential PET-MAD (80 atoms): 470 s on 16 vCPUs (AMD EPYC).", "a search for a step's saddles with the learned potential PET-MAD (80 atoms): 453 s on 16 vCPUs (AMD EPYC).", "rev-vdW-DF2 search for a saddle and its ends in our DFT code, with the learned potential PET-MAD choosing the steps (80 atoms): 563 s on 16 vCPUs (AMD EPYC).", "rev-vdW-DF2 relaxation of a slab in our DFT code (72 atoms): 37 s on 16 vCPUs (AMD EPYC).", "rev-vdW-DF2 single point on a slab in our DFT code, with a search for lower electronic states, 3 runs (72 to 80 atoms): 23 to 432 s each on 16 vCPUs (AMD EPYC).", "r²SCAN+rVV10 single point on a slab in our DFT code, with a search for lower electronic states, 2 runs (72 to 80 atoms): 120 to 364 s each on 16 vCPUs (AMD EPYC, Intel Xeon).", "optB88-vdW single point on a slab in our DFT code, with a search for lower electronic states, 2 runs (72 to 80 atoms): 48 to 146 s each on 16 vCPUs (AMD EPYC, Intel Xeon).", "RPBE single point on a slab in our DFT code, with a search for lower electronic states, 2 runs (72 to 80 atoms): 37 to 46 s each on 16 vCPUs (AMD EPYC).", "searches for saddles and their ends with a learned potential, and not DFT (80 atoms): 19 s on one shared H100.", "rev-vdW-DF2 force constants of an adsorbate by finite differences in our DFT code, 2 runs (80 atoms): 441 to 622 s each on 16 vCPUs (AMD EPYC)."]}